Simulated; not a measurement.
{"formula": "Ga4SnO7", "space_group": "Pmn2_1", "property": "lattice thermal conductivity", "of": {"temperature_K": 600}, "method": {"name": "the phonons' Boltzmann equation with three-phonon, four-phonon and isotope scattering, and wave-like tunnelling between branches, on forces from r²SCAN", "program": "The DFT code, phono3py 4.13 and FourPhonon 1.3, with our own scripts for the force constants", "known_error": "In our test of r²SCAN near 300 K on 7 crystals with such strongly damped phonons, it was typically a factor of 1.4 from the measured value, and mostly too low."}, "notes": ["The crystal is taken as perfectly ordered, and any mixing of its elements on one kind of site, as in a solid solution, would usually lower the conductivity, and greatly if their masses differ widely.", "The conductivity is a mean over directions, for the perfect lattice as it is at 0 K, whether or not that survives to this temperature.", "The force constants were fitted to the forces in 70 randomly displaced supercells, with Born charges found by perturbation theory with r²SCAN.", "The strongest bonds set the cubic forces' share, which says little of a loosely held atom.", "The carriers' medians are weighted by the heat that each mode carries, and that of the free path needn't be the product of the other two. These medians follow whichever modes still carry the heat, so more scattering can raise them.", "Branches are counted from the lowest at each wavevector.", "The phonons' mesh has 243 wavevectors, and a listed mode's share of the heat is that of all its equivalent wavevectors together. The modes nearest Γ also stand for the longer waves that the mesh misses, so their shares, and those of the lowest frequencies, depend on the mesh. The four-phonon rates are sampled at random, so the lifetime and share of a mode that is scattered mostly that way can be far off.", "Tunnelling between branches is in the conductivity, and is left out of the shares of the heat and of the medians.", "The grains' walls are taken to scatter every phonon. The values by axis within one grain have the bulk crystal's tunnelling.", "An element's sites are numbered in the order in which the structure lists them.", "Wavevectors q are in the reciprocal axes of the conventional cell.", "The values leave out spin–orbit coupling.", "The remaining notes are on the crystal's structure and ground state.", "The gap in r²SCAN is typically 20 to 30% too narrow, by our tests."], "caution": "Some of these results are doubtful; see the notes after them.", "structure": {"cell": {"a": 12.953, "b": 5.329, "c": 5.065}, "sites": [["Ga", "4b", 0.1195, 0.1704, 0], ["Ga", "4b", 0.2441, 0.681, 0.0185], ["Sn", "2a", 0, 0.6689, 0.3467], ["O", "2a", 0, 0.329, 0.1061], ["O", "4b", 0.1188, 0.8344, 0.0965], ["O", "4b", 0.1425, 0.1784, 0.651], ["O", "4b", 0.2253, 0.3591, 0.1608]], "relaxed_in": "r²SCAN", "starting_structure": "a calculated one from the Alexandria database"}, "values": {"conductivity_W_per_m_K": 1.8, "conductivity_by_axis_W_per_m_K": {"a": 1.7, "b": 1.8, "c": 2.0}, "isotopically_pure_conductivity_W_per_m_K": 1.9, "conductivity_in_100_nm_grains_W_per_m_K": 1.5, "conductivity_by_axis_within_one_100_nm_grain_W_per_m_K": {"a": 1.4, "b": 1.6, "c": 1.6}, "frequency_below_which_heat_is_carried_in_100_nm_grains_cm-1": {"50%": 46, "90%": 240}, "percent_of_heat_by_the_lowest_three_branches_in_100_nm_grains": 57, "lattice_thermal_diffusivity_mm2_per_s": 0.71, "isochoric_heat_capacity_MJ_per_m3_K": 2.61, "heat_carriers": {"median_free_path_nm": 17, "median_speed_km_per_s": 2.2, "median_lifetime_ps": 7.5, "percent_of_heat_capacity_that_carries_half_the_heat": 0.61}, "frequency_below_which_heat_is_carried_cm-1": {"50%": 39, "90%": 201}, "percent_of_heat_by_frequency_cm-1": {"0 to 50": 63, "50 to 100": 20, "100 to 150": 4, "150 to 200": 3, "200 to 250": 3, "250 to 300": 3, "over 300": 4}, "percent_of_heat_by_branch": {"1": 21, "2": 25, "3": 18, "4": 10, "5": 6, "6": 2, "7 to 72": 19}, "modes_that_carry_the_most_heat": [{"branch": 3, "at": "q = (0, 0, 1/9)", "equivalent_wavevectors": 2, "frequency_cm-1": 32, "speed_km_per_s": 4.1, "lifetime_ps": 24, "percent_of_heat": 4.8}, {"branch": 4, "at": "q = (1/3, 0, 0)", "equivalent_wavevectors": 2, "frequency_cm-1": 37, "speed_km_per_s": 3.8, "lifetime_ps": 15, "percent_of_heat": 3.5}, {"branch": 2, "at": "q = (0, 1/9, 0)", "equivalent_wavevectors": 2, "frequency_cm-1": 18, "speed_km_per_s": 2.6, "lifetime_ps": 39, "percent_of_heat": 3.0}, {"branch": 3, "at": "q = (0, 1/9, 0)", "equivalent_wavevectors": 2, "frequency_cm-1": 31, "speed_km_per_s": 4.3, "lifetime_ps": 14, "percent_of_heat": 2.9}, {"branch": 2, "at": "q = (1/3, 0, 0)", "equivalent_wavevectors": 2, "frequency_cm-1": 23, "speed_km_per_s": 2.6, "lifetime_ps": 25, "percent_of_heat": 2.8}, {"branch": 2, "at": "q = (1/3, 0, 1/9)", "equivalent_wavevectors": 4, "frequency_cm-1": 27, "speed_km_per_s": 2.4, "lifetime_ps": 20, "percent_of_heat": 2.7}, {"branch": 1, "at": "q = (1/3, 1/9, 1/9)", "equivalent_wavevectors": 8, "frequency_cm-1": 30, "speed_km_per_s": 2.3, "lifetime_ps": 12, "percent_of_heat": 2.6}, {"branch": 1, "at": "q = (0, 1/9, 1/9)", "equivalent_wavevectors": 4, "frequency_cm-1": 24, "speed_km_per_s": 2.4, "lifetime_ps": 22, "percent_of_heat": 2.5}], "heat_capacity_weighted_anharmonic_linewidth_percent_of_frequency": 4.4, "that_linewidth_without_four_phonon_scattering_percent": 2.2, "cubic_forces_at_classical_thermal_displacements_percent_of_harmonic": 24, "four_phonon_percent_of_heat_carrying_phonons_scattering": 32, "tunnelling_percent_of_conductivity": 25}, "ground_state": {"method": "r²SCAN", "program": "dft", "energy_above_hull_meV_per_atom": 95, "magnetic_order": "none"}, "notes_on_the_results": {"notes": ["The conductivity would be 41% higher without four-phonon scattering, and unchanged in the relaxation-time approximation.", "Our own correction for the longest sound waves, which phono3py's mesh samples poorly, gives 13% of the conductivity.", "Tunnelling isn't calculated again for the mean values without four-phonon scattering, with one isotope of each element and in grains, but is held at 0.46 W/(m K).", "By the fitted force constants, the lowest optical mode at Γ is 36 cm⁻¹, with 59% of its kinetic energy on Ga (32% on Ga2 and 27% on Ga1), 21% on O and 19% on Sn; and the lowest mode of the waves that double the cell, at q = (1/2, 0, 0), is 24 cm⁻¹, moving the atoms mostly along c, with 57% of its kinetic energy on Ga (29% on Ga2 and 28% on Ga1), 22% on O and 21% on Sn. Under 40 cm⁻¹ the fit can be off by tens of cm⁻¹, and can hide a weak instability.", "At 600 K its phonons are strongly damped. Heat then also shifts their frequencies, which is left out, and can change the value by a third or more.", "A separate calculation of its harmonic spectrum, by frozen waves, found no imaginary mode at its own wavevectors."]}, "run_times": {"this_property": ["Drawing of randomly displaced supercells: 3 s on 4 vCPUs (AMD EPYC).", "r²SCAN single point, 72 runs: from 8 s (72 atoms, 4 k-points) to 46 s (120 atoms, 2×2×2 k-mesh) on 16 vCPUs, summing to 20 min.", "r²SCAN single point, 2 runs (72 atoms, 3 k-points): 26 to 27 s each on 4 vCPUs (AMD EPYC).", "r²SCAN DFPT permittivity and Born charges with their ground state (24 atoms, 36 k-points, further k-points of its own for the field's response): 29 s on 16 vCPUs (AMD EPYC).", "phono3py and FourPhonon, phonon Boltzmann transport with three-phonon scattering and randomly sampled four-phonon processes, after a fit of force constants to given forces (24 atoms, 243 three-phonon q-points): 7.4 min on 16 vCPUs (AMD EPYC).", "Together these used 7.6 vCPU-hours."]}}